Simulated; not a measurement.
{"formula": "BaNi2P4", "space_group": "I4/mmm", "property": "relaxed structure and formation energy", "method": {"name": "r²SCAN", "program": "dft", "known_error": "On compounds other than oxides and halides in our tests, it missed measured formation enthalpies by 0.06 eV per atom and volumes by 1.6% on average. Its competing phases and elements may have used one too. Put on one zero, their energies agreed within 0.13 meV per atom in nine of ten, but about one magnetic run in fifty ended in another state."}, "notes": ["A learned potential took the relaxation's first steps, and DFT finished it. No distortion of lower symmetry was looked for, except any that an order of spins or orbitals brings, so the crystal may be unstable against one.", "The hull is built from a list of measured and predicted phases of these elements, in the same method. Most of those were relaxed by a learned potential and then loosely by DFT, which in a few left the potential's cell as it was.", "In our tests the cohesive energies of 22 transition metals missed by 0.4 eV per atom on average, and a compound carries its elements' errors in proportion.", "The states at the Fermi level are averaged over about 0.1 eV.", "The formation energy is relative to bcc Ba, ferromagnetic fcc Ni and black P (measured enthalpies start from red P or else from white P, which lies higher)."], "caution": "Some of these results are doubtful; see the notes after them.", "structure": {"cell": {"a": 6.538, "c": 5.744}, "sites": [["Ba", "2a", 0, 0, 0], ["Ni", "4d", 0, 0.5, 0.25], ["P", "8j", 0.257, 0.5, 0]], "relaxed_in": "r²SCAN", "before_relaxation": {"source": "a calculated one from the Materials Project", "space_group": "I4/mmm", "cell": {"a": 6.531, "c": 5.765}, "sites": [["Ba", "2a", 0, 0, 0], ["Ni", "4d", 0, 0.5, 0.25], ["P", "8j", 0.2571, 0.5, 0]]}}, "values": {"formation_energy_eV_per_atom": -0.757, "energy_above_hull_meV_per_atom": 0, "cohesive_energy_eV_per_atom": 4.31, "band_gap_eV": 0.0, "states_at_fermi_level_per_eV_per_atom": 0.37, "unenhanced_sommerfeld_coefficient_mJ_per_K2_per_mol_of_atoms": 0.87, "density_g_per_cm3": 5.12, "volume_Å3_per_atom": 17.54, "magnetic_order": "none", "dimensions_of_bonding": 3, "is_polar": false, "nearest_neighbours_Å": {"Ni–P": 2.21, "Ba–P": 3.28}, "neighbours": {"Ba": "16 P (8 at 3.28 and 8 at 3.68 Å) and 8 Ni at 3.57 Å", "Ni": "4 P at 2.21 Å [NiP₄ tetrahedron, angles 99 to 115°]", "P": "2 Ni at 2.21 Å, 2 P at 2.25 Å and 4 Ba (2 at 3.28 and 2 at 3.68 Å)"}, "shortest_distances_of_other_pairs_Å": {"Ni–Ni": 2.87}, "lowest_mixture_of_other_formulas": [{"formula": "BaNi2P3", "space_group": "Cmcm", "share_of_atoms": 0.643, "formation_energy_eV_per_atom": -0.827, "structure_is_from": "Alexandria"}, {"formula": "NiP2", "space_group": "Pnnm", "share_of_atoms": 0.214, "formation_energy_eV_per_atom": -0.436, "structure_is_by_analogy": true}, {"formula": "BaP3", "space_group": "C2/m", "share_of_atoms": 0.143, "formation_energy_eV_per_atom": -0.837, "structure_is_from": "the Materials Project"}], "energy_above_that_mixture_meV_per_atom": -13}, "notes_on_the_results": {"notes": ["In a separate calculation of its elastic constants at 0 K, a strain lowered the structure's energy, so it came out mechanically unstable. These values are for it undistorted.", "The NiP₂ in the mixture lies 20 meV per atom below a measured form, which is in space group C2/c (COD 1526196).", "Another structure of this formula, one from the Materials Project in space group Immm, lies 1 meV per atom below the crystal, which counts as a tie, and has nearly the same volume.", "The relaxed crystal is itself among the listed phases, one from the Materials Project, and the Materials Project or the COD lists a sample in its space group.", "No lower state came from starting with parallel or opposed spins."]}, "run_times": {"relaxation_and_ground_state": ["The learned potential PET-OMat, first guess at the structure, which DFT may not use (7 atoms): 6 s on 4 vCPUs (Intel Xeon).", "r²SCAN single point, 10 runs: from 8 s (7 atoms, 72 k-points, spin-polarised) to 19 s (14 atoms, 128 k-points, spin-polarised, light settings) on 4 vCPUs (AMD EPYC), summing to 2.1 min.", "r²SCAN single point (14 atoms, 128 k-points, spin-polarised, light settings): 8 s on 16 vCPUs (AMD EPYC).", "r²SCAN relaxation (7 atoms, 7×7×7 k-mesh, 6 steps): 10 s on 4 vCPUs (AMD EPYC).", "r²SCAN single point with band energies (7 atoms, 7×7×7 k-mesh, bands at 163 k-points): 16 s on 4 vCPUs (AMD EPYC).", "Together these used 13 vCPU-minutes."]}}